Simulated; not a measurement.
{"formula": "Sc3MoC3", "space_group": "Cmcm", "property": "electric field gradients and quadrupole couplings", "method": {"name": "r²SCAN", "program": "dft", "known_error": "In our tests on 74 crystals, 83 quadrupole couplings of various elements lay typically 10% from the measured ones, and within 25% four times in five, though small ones can be far off."}, "notes": ["The gradients are for atoms at rest. Vzz is the tensor's principal value of largest size. A coupling is the size of eQVzz/h, for the isotope's tabulated quadrupole moment Q (Stone, IAEA, INDC(NDS)-0833, 2021). A site's number counts its element's sites in the structure's order."], "caution": "Some of these results are doubtful; see the notes after them.", "structure": {"cell": {"a": 8.603, "b": 9.635, "c": 4.742}, "sites": [["Sc", "4c", 0, 0.1113, 0.25], ["Sc", "8g", 0.2302, 0.381, 0.25], ["Mo", "4c", 0, 0.6759, 0.25], ["C", "4c", 0, 0.8745, 0.25], ["C", "8g", 0.223, 0.6208, 0.25]], "relaxed_in": "r²SCAN", "starting_structure": "a calculated one from the Alexandria database"}, "values": {"sites": {"Sc1": {"Vzz_1e21_V_per_m2": 1.89, "asymmetry": 0.53, "Vzz_axis": "along b (towards a neighbouring C)", "isotope": "45Sc", "quadrupole_coupling_size_MHz": 10.0, "highest_NQR_line_MHz": 2.09}, "Sc2": {"Vzz_1e21_V_per_m2": 2.58, "asymmetry": 0.38, "Vzz_axis": "along a (towards a neighbouring C)", "isotope": "45Sc", "quadrupole_coupling_size_MHz": 13.7, "highest_NQR_line_MHz": 2.9}, "Mo": {"Vzz_1e21_V_per_m2": -26.6, "asymmetry": 0.71, "isotope": "95Mo", "quadrupole_coupling_size_MHz": 14.2, "highest_NQR_line_MHz": 3.93}, "C1": {"Vzz_1e21_V_per_m2": 2.13, "asymmetry": 0.72}, "C2": {"Vzz_1e21_V_per_m2": -1.68, "asymmetry": 0.22}}}, "ground_state": {"method": "r²SCAN", "program": "dft", "energy_above_hull_meV_per_atom": 50, "magnetic_order": "none"}, "notes_on_the_results": {"notes": ["At Mo, C1 and C2, a coarser mesh of k-points may change the gradient by up to a quarter, or by 0.04 × 10²¹ V/m² where it is small."]}, "run_times": {"this_property": ["r²SCAN single point with electric field gradients, 2 runs (14 atoms): 9 s (432 k-points) and 15 s (1,000 k-points) on 16 vCPUs (AMD EPYC)."]}}